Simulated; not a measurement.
{"formula": "In4AsP3", "space_group": "Amm2", "property": "surface energy and band edges", "of": {"face": "(0 0 1)", "terminations": ["AsP, with 2 In at 1.51 Å beneath it as cut", "2 In, with 2 P at 1.46 Å beneath it as cut"]}, "method": {"name": "r²SCAN+rVV10 on a slab", "program": "dft"}, "notes": ["The cut breaks 5.7 In–As (2.60 Å) and 5.7 In–P (2.57 Å) bonds per nm², for the two new faces together.", "The slab's two sides differ, so its energy and stress are their means, and any pair of numbers is in the order of the terminations.", "The slab is bare and stoichiometric. A learned potential (PET-OMat) chose its cut."], "caution": "Some of these results are doubtful; see the notes after them.", "values": {"mean_surface_energy_J_per_m2": null, "ionisation_energy_eV": null, "electron_affinity_eV": null}, "structure": {"cell": {"a": 4.195, "b": 8.392, "c": 11.87}, "sites": [["In", "2a", 0, 0, 0], ["In", "2a", 0, 0, 0.4955], ["In", "4e", 0.5, 0.2456, 0.2438], ["As", "2b", 0.5, 0, 0.8704], ["P", "2b", 0.5, 0, 0.371], ["P", "4d", 0, 0.2493, 0.6208]], "relaxed_in": "r²SCAN+rVV10", "starting_structure": "a calculated one from the Materials Project", "slab": {"atoms": 64, "thickness_A": 23.7, "surface_cell": {"a": 8.39, "b": 8.39, "gamma": 90.0}}}, "ground_state": {"method": "r²SCAN+rVV10", "program": "dft", "energy_above_hull_meV_per_atom": 4, "magnetic_order": "none"}, "notes_on_the_results": {"notes": ["As cut, the slab has an electric field inside, from a polar cut or from charge that passes between its sides, and it wasn't relaxed. Another termination of this face needn't have one. Such a field tilts a slab's levels, and makes its energy depend on its thickness. So its figures are unreliable, and none is given as a value.", "The remaining notes are on the crystal's structure and ground state.", "At its size, the gap in r²SCAN+rVV10 is typically 20 to 40% too narrow, by our tests, and can be under half the real one."], "on_the_method": {"known_error": "None applies, since it gives no value."}}, "run_times": {"this_property": ["The learned potential PET-OMat, first guess at the structure, which DFT may not use (8 atoms): 8 s on 4 vCPUs (AMD EPYC).", "The learned potential PET-OMat, screening and relaxations of candidate slabs, 4 runs (at most 128 atoms): from 24 s (1 face) to 4.1 min (13 faces) on 16 vCPUs, summing to 6.9 min.", "r²SCAN+rVV10 single point, 25 runs: from 15 s (16 atoms, 96 k-points) to 2.6 min (64 atoms, 49 k-points, cell with vacuum) on 16 vCPUs (AMD EPYC), summing to 22 min.", "r²SCAN+rVV10 single point, 5 runs: from 13 s (8 atoms, 144 k-points) to 36 s (24 atoms, 8 k-points, cell with vacuum) on 4 vCPUs (AMD EPYC), summing to 1.8 min.", "r²SCAN+rVV10 relaxation in a fixed cell, 8 runs (cell with vacuum): from 26 s (24 atoms, 12 k-points, 5 steps) to 58 s (40 atoms, 12 k-points, 6 steps) on 16 vCPUs (AMD EPYC), summing to 5.2 min.", "r²SCAN+rVV10 single point with band energies, 4 runs (cell with vacuum): from 53 s (40 atoms, 16 k-points, bands at 13 k-points) to 99 s (64 atoms, 16 k-points, bands at 16 k-points) on 16 vCPUs (AMD EPYC), summing to 5.1 min.", "r²SCAN+rVV10 single point with band energies, 2 runs (8 atoms, bands at 1 k-point): 10 s (105 k-points) and 11 s (96 k-points) on 4 vCPUs (AMD EPYC).", "HSE06 single point with band energies (8 atoms, 105 k-points, bands at 1 k-point): 27 s on 16 vCPUs (AMD EPYC).", "HSE06 single point, 4 runs (cell with vacuum): from 5.2 min (24 atoms, 9 k-points) to 37 min (48 atoms, 4 k-points) on 16 vCPUs (AMD EPYC), summing to 78 min.", "Together these used 31 vCPU-hours.", "These runs were for 7 cuts of its faces together."]}}